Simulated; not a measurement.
{"formula": "Ca3Mg4Ga4", "space_group": "Immm", "property": "electron–phonon coupling and superconductivity", "method": {"name": "Harmonic phonons and their coupling to the electrons by linear response in r²SCAN, without spin–orbit coupling, and then the isotropic Eliashberg equations, with an assumed μ* of 0.13, the conventional value (arXiv:cond-mat/9604124), which we take at the phonons' root mean square energy", "program": "dft", "known_error": "In our tests on 39 superconductors it gave 0.3 to 5.5 times the measured transition temperature, and typically 1.3 times, on 20 its λ was typically 1.5 times the value inferred from experiment, and a few metals that hardly superconduct, or don't, got transitions of up to 12 K."}, "notes": ["The mesh of phonons stands for a supercell 14 Å wide. The electrons' smearing of 0.4 eV, with which the phonons were calculated, can hide a weak charge-density wave. For the sums over the Fermi surface, the phonons and their coupling were interpolated onto a much denser mesh.", "Our own script gets the gap at 0 K, which is Δ and not 2Δ, from the isotropic transition by Mitrović's fit, the coherence length from that gap, and the penetration depth from λ and the plasma energy, as means over directions for a crystal without defects."], "caution": "Some of these results are doubtful; see the notes after them.", "structure": {"cell": {"a": 4.505, "b": 7.638, "c": 15.042}, "sites": [["Ca", "2a", 0, 0, 0], ["Ca", "4j", 0.5, 0, 0.3787], ["Mg", "8l", 0, 0.3059, 0.3276], ["Ga", "4h", 0, 0.1706, 0.5], ["Ga", "4i", 0, 0, 0.2198]], "relaxed_in": "r²SCAN", "starting_structure": "a calculated one from the Alexandria database"}, "values": {"electron_phonon_coupling_lambda": 0.43, "lambda_by_the_element_that_moves": {"Ca": 0.12, "Mg": 0.11, "Ga": 0.21}, "three_lowest_branches_share_of_lambda_percent": 27, "most_strongly_coupled_share_of_the_zone_that_gives_half_of_lambda_percent": 44, "superconducting_temperature_K": 0.42, "superconducting_temperature_at_other_mu_star_K": {"0.10": 0.86, "0.16": 0.16}, "superconducting_temperature_anisotropic_K": 0.49, "superconducting_temperature_by_mcmillans_formula_K": 0.5, "superconducting_temperature_by_allen_and_dynes_formula_K": 0.5, "superconducting_gap_meV": 0.063, "london_penetration_depth_nm": 61, "coherence_length_nm": 1100, "sommerfeld_coefficient_with_phonon_enhancement_mJ_per_K2_per_mol_of_formula_units": 21, "states_of_both_spins_at_fermi_level_per_eV_per_atom": 0.57, "plasma_energy_eV": 3.9, "root_mean_square_fermi_speed_1e6_m_per_s": 0.49, "coupling_weighted_logarithmic_mean_phonon_energy_meV": 13, "coupling_weighted_root_mean_square_phonon_energy_meV": 17, "lambda_times_mean_square_phonon_energy_meV2": 120, "phonon_energy_below_which_half_of_lambda_lies_meV": 13, "highest_phonon_energy_meV": 36}, "ground_state": {"method": "r²SCAN", "program": "dft", "energy_above_hull_meV_per_atom": 18, "magnetic_order": "none"}, "notes_on_the_results": {"notes": ["The anisotropic transition temperature is from equations that let the gap vary over the Fermi surface, and follow the density of states away from the Fermi level. At a quarter of that temperature, the middle 90% of the states at the Fermi level have gaps of 0.054 to 0.095 meV, a spread of 59% of their mean. With a transition under 1 K, that spread is unsure, and isn't among the values.", "With an eighth of the points on the mesh for the Fermi surface, λ comes out within 1%, and the transition within 0.1 K. The full mesh's density of states is within 3% of the converged one. The phonons' own mesh wasn't refined. The phonons were calculated directly at none of the wavevectors that would double the primitive cell, so an instability there could be missed."]}, "run_times": {"this_property": ["r²SCAN single point (11 atoms, 45 k-points): 15 s on 4 vCPUs (Intel Xeon).", "r²SCAN single point (11 atoms, 432 k-points): 16 s on 16 vCPUs (Intel Xeon).", "r²SCAN relaxation (11 atoms, 160 k-points, 4 steps): 11 s on 16 vCPUs (Intel Xeon).", "r²SCAN DFPT electron–phonon coupling with its ground state, Boltzmann resistivity and Eliashberg equations (11 atoms, 72 k-points, 9-point q-mesh, 1,944-point fine k- and q-mesh): 36 min on 60 vCPUs (Intel Xeon).", "Together these used 37 vCPU-hours."]}}